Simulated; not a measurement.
{"formula": "ZrTiMo", "space_group": "Imma", "property": "plasma frequency and Fermi velocity", "method": {"name": "r²SCAN", "program": "The DFT code and BoltzTraP2 26.3.1", "known_error": "In our tests on 28 metals, its plasma frequencies missed the measured ones by 13% in the median and were mostly too high, most of all in the magnets Fe and FeSn, at 1.7 and 2.6 times the measured."}, "notes": ["BoltzTraP2 interpolated the bands from 749 irreducible k-points. The sums over the Fermi surface are at 300 K, without spin–orbit coupling. The plasma frequency is Drude's, unscreened. All electrons are taken to have one mean free path λ, which isn't calculated. Correlations that make electrons heavier are left out."], "structure": {"cell": {"a": 5.158, "b": 5.723, "c": 7.51}, "sites": [["Zr", "4e", 0, 0.25, 0.6231], ["Ti", "4a", 0, 0, 0], ["Mo", "4c", 0.25, 0.25, 0.25]], "relaxed_in": "r²SCAN", "starting_structure": "a calculated one, made by putting other elements into a structure from the Materials Project or the Crystallography Open Database and relaxing it with the learned potential PET-OMat"}, "values": {"plasma_frequency_eV": 3.67, "rms_fermi_velocity_1e5_m_per_s": 2.91, "resistivity_times_mean_free_path_1e-16_ohm_m2": 11.3, "lowest_plasma_frequency_eV": 3.06, "highest_plasma_frequency_eV": 4.48, "resistivity_times_mean_free_path_along_best_axis_1e-16_ohm_m2": 7.88, "resistivity_times_mean_free_path_along_worst_axis_1e-16_ohm_m2": 15.8}, "ground_state": {"method": "r²SCAN", "program": "dft", "energy_above_hull_meV_per_atom": 22, "magnetic_order": "none"}, "notes_on_the_results": {"notes": ["The plasma frequency is 4.48 eV along a, 3.33 along c and 3.06 along b, with a root mean square of 3.67. On their own k-mesh, these sums have 1.12 states per eV and atom at the Fermi level.", "The resistivity times λ is 7.88 × 10⁻¹⁶ Ω m² along a, 13.5 along c and 15.8 along b, with a harmonic mean of 11.3."]}, "run_times": {"this_property": ["r²SCAN single point with band energies, 2 runs (6 atoms, 400 k-points): 16 s (bands at 115 k-points) and 35 s (bands at 268 k-points) on 4 vCPUs (AMD EPYC).", "r²SCAN single point with band energies, 3 runs (6 atoms, 400 k-points): from 8 s (bands at 320 k-points) to 24 s (bands at 749 k-points) on 16 vCPUs (AMD EPYC), summing to 42 s.", "BoltzTraP2, band interpolation and Boltzmann transport, 3 runs (6 atoms, 7 bands): from 4 s (268 irreducible k-points) to 6 s (749 irreducible k-points) on 4 vCPUs (Intel Xeon), summing to 16 s.", "Together these used 16 vCPU-minutes."]}}